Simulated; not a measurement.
{"formula": "V2C", "space_group": "Pbcn", "property": "relaxed structure and ground state", "method": {"name": "vdW-DF-cx", "program": "VASP 6.6.1", "in_general": "The crystal is relaxed with density functional theory in VASP, a plane-wave PAW code, using vdW-DF-cx, a nonlocal van der Waals functional, with spin. DFT starts from a learned potential's guess (PET-MAD or PET-OMat) where that lies near the starting structure, and from the starting structure too where the guess goes far. A few collinear magnetic orders are tried wherever a moment survives, and the relaxation keeps the starting symmetry unless such an order lowers it. All this is at 0 K, for perfectly ordered crystals, without zero-point energy, spin–orbit coupling or a Hubbard U. VASP gives the energies, forces and stresses, and our own optimiser moves the atoms and the cell, with the stress corrected for the finite cutoff."}, "structure": {"cell": {"a": 4.508, "b": 5.698, "c": 4.991}, "sites": [["V", "8d", 0.2439, 0.1178, 0.0762], ["C", "4c", 0, 0.3738, 0.25]], "relaxed_in": "vdW-DF-cx", "starting_structure": "a measured one from the Crystallography Open Database", "before_relaxation": {"space_group": "Pbcn", "cell": {"a": 4.567, "b": 5.744, "c": 5.026}, "sites": [["V", "8d", 0.247, 0.132, 0.079], ["C", "4c", 0, 0.38, 0.25]]}}, "values": {"volume_Å3_per_atom": 10.68, "density_g_per_cm3": 5.9, "formation_energy_eV_per_atom": -0.55, "band_gap_eV": 0.0, "magnetic_order": "none"}, "measured": ["Measured at an unlisted temperature: a = 4.567 Å, b = 5.744 Å and c = 5.026 Å (Dopovidi Akademii Nauk Ukrains'koi RSR, Seriya A: Fiziko-Matematichni Ta Tekhnichni Nauki 41, 387, 1979; COD 1533881). The relaxed volume is 2.8% smaller. In the measured cell, the relaxed fractional coordinates put every atom within 0.09 Å of its measured place."], "notes_on_the_results": {"notes": ["Relaxed V₂C: space group Pbcn, 12 atoms in the primitive cell, 10.68 Å³ per atom, 5.90 g/cm³", "Neighbours: V has 3 C (2 at 2.00 and 1 at 2.02 Å) and 12 V at 2.69 to 2.92 Å. C has 6 V (4 at 2.00 and 2 at 2.02 Å) [CV₆ octahedron].", "Formation energy: −0.550 eV per atom, from bcc V (space group Im-3m) and graphite (space group P6_3/mmc).", "Magnetism: no moments. No lower state came from starting with parallel or opposed spins.", "Band gap (vdW-DF-cx): none, so it is a metal. The density of states at the Fermi level, averaged over about 0.1 eV, is 0.52 per eV per atom."]}, "run_times": {"this_calculation": ["VASP, vdW-DF-cx single point, 10 runs (12 atoms): from 55 s (36 k-points, spin-polarised, light settings) to 3.0 min (360 k-points) on 16 vCPUs, summing to 18 min.", "The learned potential PET-OMat, finite-difference Hessian to precondition DFT's relaxation (12 atoms): 9 s on 4 vCPUs (AMD EPYC).", "VASP, vdW-DF-cx relaxation (12 atoms, 160 k-points, 4 steps): 4.2 min on 16 vCPUs (AMD EPYC).", "VASP, vdW-DF-cx single point with band energies (12 atoms, 360 k-points, bands at 180 k-points): 6.8 min on 16 vCPUs (AMD EPYC).", "Together these used 7.9 vCPU-hours."]}}